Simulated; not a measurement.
{"formula": "La3Ni4Si4", "space_group": "Immm", "property": "surface energy and work function", "of": {"face": "(1 1 4)", "termination": "Si, with Si at 0.26 Å and LaNi at 0.55 Å beneath it as cut"}, "method": {"name": "r²SCAN on a slab", "program": "dft", "known_error": "In our r²SCAN tests, work functions were 0.2 eV too low on average and up to 0.7 (37 faces of 16 crystals), and five elements' mean surface energies within 21% of measurement; compounds' are untested."}, "notes": ["The slab has no spin, so any moment that Ni would take up at the face is left out.", "The surface stress is rough: in our test on one face of a metal, it went from 0.8 to 1.9 N/m with the mesh and the thickness.", "The slab is bare and stoichiometric. A learned potential (PET-OMat) chose its cut and starting positions, from which r²SCAN relaxed it. A reconstruction may have been missed, and no other thickness was tried."], "values": {"surface_energy_J_per_m2": 1.14, "work_function_eV": 3.34, "tensile_surface_stress_averaged_over_directions_N_per_m": 0.5, "outer_atoms_move_out_from_slab_middle_A": {"Si": -0.38}}, "structure": {"cell": {"a": 4.103, "b": 4.214, "c": 23.514}, "sites": [["La", "2a", 0, 0, 0], ["La", "4j", 0.5, 0, 0.1501], ["Ni", "4i", 0, 0, 0.2482], ["Ni", "4j", 0.5, 0, 0.3995], ["Si", "4i", 0, 0, 0.4477], ["Si", "4j", 0.5, 0, 0.2982]], "relaxed_in": "r²SCAN", "starting_structure": "a calculated one from the Materials Project", "slab": {"atoms": 44, "thickness_A": 10.5, "surface_cell": {"a": 5.88, "b": 13.44, "gamma": 78.0}}}, "ground_state": {"method": "r²SCAN", "program": "dft", "energy_above_hull_meV_per_atom": 12, "magnetic_order": "none"}, "notes_on_the_results": {"notes": ["The cut breaks 12.9 La–Ni (3.09 to 3.19 Å), 12.9 La–Si (3.12 to 3.19 Å) and 7.8 Ni–Si (2.34 to 2.37 Å) bonds per nm², for the two new faces together."]}, "run_times": {"this_property": ["The learned potential PET-OMat, first guess at the structure, which DFT may not use (11 atoms): 11 s on 4 vCPUs (AMD EPYC).", "The learned potential PET-OMat, screening and relaxations of candidate slabs, 3 runs (at most 112 atoms): from 32 s (1 face) to 4.7 min (15 faces) on 16 vCPUs, summing to 5.7 min.", "r²SCAN relaxation in a fixed cell, 3 runs (cell with vacuum): from 79 s (44 atoms, 21 k-points, 5 steps) to 2.0 min (66 atoms, 18 k-points, 5 steps) on 16 vCPUs (AMD EPYC), summing to 5.3 min.", "r²SCAN single point, 6 runs: from 56 s (11 atoms, 1,302 k-points) to 1.9 min (11 atoms, 1,248 k-points) on 16 vCPUs (AMD EPYC), summing to 8.4 min.", "Together these used 5.2 vCPU-hours.", "These runs were for 3 cuts of its faces together."]}}